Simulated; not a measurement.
{"formula": "As2Se5", "space_group": "Fdd2", "property": "relaxed structure and formation energy", "method": {"name": "r²SCAN+rVV10", "program": "dft", "known_error": "On compounds with a large volume per atom in our tests, it missed measured formation enthalpies by 0.06 eV per atom and volumes by 1.7% on average. Its competing phases and elements may have used any of our builds. Put on one zero, their energies agreed within 0.13 meV per atom in nine of ten, but about one magnetic run in fifty ended in another state."}, "notes": ["The hull is built from a list of measured and predicted phases of these elements, in the same method. Most of those were relaxed by a learned potential and then loosely by DFT, which in a few left the potential's cell as it was.", "A label such as Se1 counts that element's sites, in the structure's order.", "The formation energy is relative to grey As and trigonal Se.", "The gap in r²SCAN+rVV10 is typically 20 to 30% too narrow, by our tests."], "values": {"formation_energy_eV_per_atom": -0.042, "energy_above_hull_meV_per_atom": 56, "cohesive_energy_eV_per_atom": 2.85, "band_gap_eV": 1.8, "gap_is_direct": false, "least_direct_gap_eV": 1.88, "density_g_per_cm3": 4.22, "volume_Å3_per_atom": 30.61, "magnetic_order": "none", "dimensions_of_bonding": 3, "is_polar": true, "nearest_neighbours_Å": {"Se–Se": 2.35, "As–Se": 2.39}, "neighbours": {"As": "3 Se (1 at 2.39, 1 at 2.41 and 1 at 2.42 Å) [AsSe₃ trigonal pyramid]", "Se1": "2 Se at 2.35 Å (107° apart)", "Se2": "2 As at 2.39 and 2.41 Å (91° apart)", "Se3": "1 Se at 2.35 Å and 1 As at 2.42 Å (Se–Se–As 93°)"}, "lowest_mixture_of_other_formulas": [{"formula": "As2Se3", "space_group": "P2_1/c", "share_of_atoms": 0.714, "formation_energy_eV_per_atom": -0.137, "structure_is_from": "the Materials Project"}, {"formula": "Se", "share_of_atoms": 0.286}], "energy_above_that_mixture_meV_per_atom": 56}, "measured": ["Measured on As2Se5 (amorphous, glass): density 4.53 g/cm³."], "structure": {"cell": {"a": 11.791, "b": 21.686, "c": 6.703}, "sites": [["As", "16b", 0.1293, 0.1135, 0], ["Se", "8a", 0, 0, 0.2806], ["Se", "16b", 0.0682, 0.1075, 0.6579], ["Se", "16b", 0.0903, 0.2555, 0.3228]], "relaxed_in": "r²SCAN+rVV10", "before_relaxation": {"source": "a calculated one from the Open Quantum Materials Database", "space_group": "Fdd2", "cell": {"a": 11.869, "b": 21.084, "c": 7.112}, "sites": [["As", "16b", 0.1228, 0.1163, 0], ["Se", "8a", 0, 0, 0.2895], ["Se", "16b", 0.0653, 0.1045, 0.6716], ["Se", "16b", 0.0908, 0.2562, 0.3397]]}}, "notes_on_the_results": {"notes": ["DFT reaches this structure both by itself and after a learned potential has taken the relaxation's first steps. No distortion of lower symmetry was looked for, except any that an order of spins or orbitals brings, so the crystal may be unstable against one.", "Through its 3 Se, As shares corners with 2 As (As–Se–As 91°).", "Another structure of this formula, one built by analogy with a form of P₂Se₅, in space group P2_1/c, made of separate As₂Se₅ molecules, lies 9 meV per atom below the crystal. That structure has a formation energy of −0.051 eV per atom and 27.0 Å³ per atom, and is listed with 28 atoms in its primitive cell. On its own mesh of k-points, that structure's gap is 1.2 eV in r²SCAN+rVV10.", "No moments survive from a start with parallel spins.", "The band gap is indirect, from a point near k = (0.01, 0.03, 0.53) to a point near k = (1, 0.25, 0.36). At their nearest, the two edges' k-points lie 0.23 Å⁻¹ apart. The least direct gap lies at a point near k = (0, 0.52, 0.64). Here k is in the reciprocal axes of the conventional cell."]}, "run_times": {"relaxation_and_ground_state": ["The learned potential PET-MAD, first guess at the structure, which DFT may not use (14 atoms): 16 s on 4 vCPUs (Intel Xeon).", "r²SCAN+rVV10 single point, 3 runs (14 atoms): from 20 s (24 k-points, spin-polarised) to 41 s (96 k-points) on 4 vCPUs, summing to 1.7 min.", "r²SCAN+rVV10 relaxation, 3 runs (14 atoms): from 24 s (24 k-points, 2 steps) to 74 s (20 k-points, 12 steps) on 4 vCPUs, summing to 2.1 min.", "r²SCAN+rVV10 single point with band energies, 3 runs (14 atoms, 24 k-points): from 23 s (bands at 27 k-points) to 41 s (bands at 44 k-points) on 4 vCPUs, summing to 96 s.", "Together these used 23 vCPU-minutes."]}}